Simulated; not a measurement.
{"series": "a molecule that passivates one dangling bond and frees an H atom (at H110, a dangling bond on Si, backed by two Si and one Ge) in a stack of SiO₂ on strained Si₀.₅Ge₀.₅(001), by the molecule", "what_changes": "the molecule", "about": "These values are gathered from the members' own records, and the series may have further members that aren't given here. A pair of members is compared in the methods that have both. The methods disagree on it if two put it in opposite orders, each by more than any stated margin, and it's otherwise too close to tell if one is within that margin. Signs are counted likewise. A percentage is null where the mean size is within the margin. Agreement between methods doesn't show that they're right.", "quantities": [{"quantity": "the barrier from the start, in eV", "methods_and_checks": ["Plane-wave PAW DFT, with waves that fade out about a cutoff of 510 eV and end at 561, the one k-point (¼, ¼, ¼) and 0.01 eV of Gaussian smearing. A learned potential proposed each route, and r²SCAN and HSE06 each relaxed its ends and its elastic band, unless a member's note says otherwise. The other hybrids are single points on HSE06's path, and the other functionals on r²SCAN's. Each member has its own lowest route, so the partner atoms can differ, as well as what the series changes. A route has a start and an end. Each is this route's own local minimum, with the reactants or the products side by side, and their lowest form can lie well under it. A site alone was relaxed once from the clean stack's structure, with no search for lower forms. Against 10 measured activation energies of H₂'s reaction with dangling bonds and of the H's loss, with zero-point terms, HSE06 was 0.35 eV off on average (16% of their size). That missed our marks, but beat predicting no change between like cases. The others' mean misses were: HISS 0.36 eV (17%), r²SCAN 0.39 eV (18%). At the Si and Ge of a channel, its barriers counted from H₂ in the gas were on average 0.33 eV too low (21%), and its energies to free an H atom 0.48 eV too high (18%). Some of the measured barriers count from H₂ dissolved in the oxide, which could move that first error by 0.1 eV (6%) either way. Those are all in Si, SiGe, SiC or SiO₂, and no other material's, passivant's or step's energy was checked. On SiO₂ on strained Si₀.₅Ge₀.₅(001): The disorder of so small a cell leaves a built-in field of about 0.5 V/nm in the film, in HSE06, which shifts its levels with depth."], "members": [{"member": "HCl", "note": "In HSE06 and r²SCAN the H that is given off ends bonded to Si4, and not as a free atom. In r²SCAN the path passes a well of at least 0.22 eV, so it is more than one step, and only one of its tops was climbed.", "RPBE": 0.3}, {"member": "HF", "note": "In HSE06 the step between the relaxed ends differs from its name, as Si7–Ge15 also breaks. In HSE06 and r²SCAN the H that is given off ends bonded to Si7, and not as a free atom. The two paths differ in whether Si7–Ge15 changes, so some of the functionals' spread may come from that.", "HSE06": 1.37, "HISS": 1.49, "LC-ωPBE": 1.36, "r²SCAN": 1.22, "r²SCAN+rVV10": 1.22, "RPBE": 1.08}, {"member": "H₂", "note": "In HSE06 and r²SCAN the H that is given off ends bonded to Si8, and not as a free atom.", "HSE06": 1.05, "HISS": 1.14, "LC-ωPBE": 1.13, "r²SCAN": 1.04, "r²SCAN+rVV10": 1.03, "RPBE": 1.02}, {"member": "H₂O", "note": "In HSE06 the step between the relaxed ends differs from its name, as Si7–Ge15 also breaks. In HSE06 and r²SCAN the H that is given off ends bonded to Si7, and not as a free atom. In HSE06 the program warned that an end may lie above its minimum, which would make the barrier from it too low. The two paths differ in whether Si7–Ge15 changes, so some of the functionals' spread may come from that.", "HSE06": 1.14, "HISS": 1.22, "LC-ωPBE": 1.11, "r²SCAN": 1.04, "r²SCAN+rVV10": 1.04, "RPBE": 1.04}, {"member": "NH₃", "note": "In HSE06 and r²SCAN the step between the relaxed ends differs from its name, as Si7–N209 is bonded at both ends. In HSE06 and r²SCAN the H that is given off ends bonded to Si4, and not as a free atom.", "HSE06": 1.74}]}, {"quantity": "the reverse barrier, in eV", "methods_and_checks": ["Plane-wave PAW DFT, with waves that fade out about a cutoff of 510 eV and end at 561, the one k-point (¼, ¼, ¼) and 0.01 eV of Gaussian smearing. A learned potential proposed each route, and r²SCAN and HSE06 each relaxed its ends and its elastic band, unless a member's note says otherwise. The other hybrids are single points on HSE06's path, and the other functionals on r²SCAN's. Each member has its own lowest route, so the partner atoms can differ, as well as what the series changes. A route has a start and an end. Each is this route's own local minimum, with the reactants or the products side by side, and their lowest form can lie well under it. A site alone was relaxed once from the clean stack's structure, with no search for lower forms. Against 10 measured activation energies of H₂'s reaction with dangling bonds and of the H's loss, with zero-point terms, HSE06 was 0.35 eV off on average (16% of their size). That missed our marks, but beat predicting no change between like cases. The others' mean misses were: HISS 0.36 eV (17%), r²SCAN 0.39 eV (18%). At the Si and Ge of a channel, its barriers counted from H₂ in the gas were on average 0.33 eV too low (21%), and its energies to free an H atom 0.48 eV too high (18%). Some of the measured barriers count from H₂ dissolved in the oxide, which could move that first error by 0.1 eV (6%) either way. Those are all in Si, SiGe, SiC or SiO₂, and no other material's, passivant's or step's energy was checked. On SiO₂ on strained Si₀.₅Ge₀.₅(001): The disorder of so small a cell leaves a built-in field of about 0.5 V/nm in the film, in HSE06, which shifts its levels with depth."], "members": [{"member": "HCl", "note": "In HSE06 and r²SCAN the H that is given off ends bonded to Si4, and not as a free atom. In r²SCAN the path passes a well of at least 0.22 eV, so it is more than one step, and only one of its tops was climbed.", "HSE06": 1.41, "HISS": 1.62, "LC-ωPBE": 1.77, "r²SCAN": 1.42, "r²SCAN+rVV10": 1.41, "RPBE": 1.25}, {"member": "HF", "note": "In HSE06 the step between the relaxed ends differs from its name, as Si7–Ge15 also breaks. In HSE06 and r²SCAN the H that is given off ends bonded to Si7, and not as a free atom. The two paths differ in whether Si7–Ge15 changes, so some of the functionals' spread may come from that.", "HSE06": 2.05, "HISS": 2.17, "LC-ωPBE": 1.97, "r²SCAN": 2.09, "r²SCAN+rVV10": 2.08, "RPBE": 1.9}, {"member": "H₂O", "note": "In HSE06 the step between the relaxed ends differs from its name, as Si7–Ge15 also breaks. In HSE06 and r²SCAN the H that is given off ends bonded to Si7, and not as a free atom. In HSE06 the program warned that an end may lie above its minimum, which would make the barrier from it too low. The two paths differ in whether Si7–Ge15 changes, so some of the functionals' spread may come from that.", "HISS": 1.68, "LC-ωPBE": 1.52, "r²SCAN": 1.65, "r²SCAN+rVV10": 1.63, "RPBE": 1.6}, {"member": "NH₃", "note": "In HSE06 and r²SCAN the step between the relaxed ends differs from its name, as Si7–N209 is bonded at both ends. In HSE06 and r²SCAN the H that is given off ends bonded to Si4, and not as a free atom.", "HSE06": 0.9, "HISS": 1.09, "LC-ωPBE": 1.12, "r²SCAN": 0.88, "r²SCAN+rVV10": 0.86, "RPBE": 0.73}]}, {"quantity": "the reaction energy, in eV", "methods_and_checks": ["Plane-wave PAW DFT, with waves that fade out about a cutoff of 510 eV and end at 561, the one k-point (¼, ¼, ¼) and 0.01 eV of Gaussian smearing. A learned potential proposed each route, and r²SCAN and HSE06 each relaxed its ends and its elastic band, unless a member's note says otherwise. The other hybrids are single points on HSE06's path, and the other functionals on r²SCAN's. Each member has its own lowest route, so the partner atoms can differ, as well as what the series changes. A route has a start and an end. Each is this route's own local minimum, with the reactants or the products side by side, and their lowest form can lie well under it. A site alone was relaxed once from the clean stack's structure, with no search for lower forms. Against 10 measured activation energies of H₂'s reaction with dangling bonds and of the H's loss, with zero-point terms, HSE06 was 0.35 eV off on average (16% of their size). That missed our marks, but beat predicting no change between like cases. The others' mean misses were: HISS 0.36 eV (17%), r²SCAN 0.39 eV (18%). At the Si and Ge of a channel, its barriers counted from H₂ in the gas were on average 0.33 eV too low (21%), and its energies to free an H atom 0.48 eV too high (18%). Some of the measured barriers count from H₂ dissolved in the oxide, which could move that first error by 0.1 eV (6%) either way. Those are all in Si, SiGe, SiC or SiO₂, and no other material's, passivant's or step's energy was checked. On SiO₂ on strained Si₀.₅Ge₀.₅(001): The disorder of so small a cell leaves a built-in field of about 0.5 V/nm in the film, in HSE06, which shifts its levels with depth."], "members": [{"member": "HCl", "note": "In HSE06 and r²SCAN the H that is given off ends bonded to Si4, and not as a free atom. In r²SCAN the path passes a well of at least 0.22 eV, so it is more than one step, and only one of its tops was climbed.", "HSE06": -0.94, "HISS": -0.96, "LC-ωPBE": -0.94, "r²SCAN": -0.99, "r²SCAN+rVV10": -0.98, "RPBE": -0.95}, {"member": "HF", "note": "In HSE06 the step between the relaxed ends differs from its name, as Si7–Ge15 also breaks. In HSE06 and r²SCAN the H that is given off ends bonded to Si7, and not as a free atom. The two paths differ in whether Si7–Ge15 changes, so some of the functionals' spread may come from that.", "HSE06": -0.68, "HISS": -0.68, "LC-ωPBE": -0.6, "r²SCAN": -0.87, "r²SCAN+rVV10": -0.86}, {"member": "H₂O", "note": "In HSE06 the step between the relaxed ends differs from its name, as Si7–Ge15 also breaks. In HSE06 and r²SCAN the H that is given off ends bonded to Si7, and not as a free atom. In HSE06 the program warned that an end may lie above its minimum, which would make the barrier from it too low. The two paths differ in whether Si7–Ge15 changes, so some of the functionals' spread may come from that.", "HISS": -0.45, "LC-ωPBE": -0.42, "r²SCAN": -0.6, "r²SCAN+rVV10": -0.6, "RPBE": -0.55}, {"member": "NH₃", "note": "In HSE06 and r²SCAN the step between the relaxed ends differs from its name, as Si7–N209 is bonded at both ends. In HSE06 and r²SCAN the H that is given off ends bonded to Si4, and not as a free atom.", "HSE06": 0.84, "HISS": 0.75, "LC-ωPBE": 0.45}]}, {"quantity": "the top's height over the separated reactants, with the site neutral, any molecule in the gas and any carrier at the band edge of Si₀.₅Ge₀.₅, in eV", "methods_and_checks": ["Plane-wave PAW DFT, with waves that fade out about a cutoff of 510 eV and end at 561, the one k-point (¼, ¼, ¼) and 0.01 eV of Gaussian smearing. A learned potential proposed each route, and r²SCAN and HSE06 each relaxed its ends and its elastic band, unless a member's note says otherwise. The other hybrids are single points on HSE06's path, and the other functionals on r²SCAN's. Each member has its own lowest route, so the partner atoms can differ, as well as what the series changes. A route has a start and an end. Each is this route's own local minimum, with the reactants or the products side by side, and their lowest form can lie well under it. A site alone was relaxed once from the clean stack's structure, with no search for lower forms. Against 10 measured activation energies of H₂'s reaction with dangling bonds and of the H's loss, with zero-point terms, HSE06 was 0.35 eV off on average (16% of their size). That missed our marks, but beat predicting no change between like cases. The others' mean misses were: HISS 0.36 eV (17%), r²SCAN 0.39 eV (18%). At the Si and Ge of a channel, its barriers counted from H₂ in the gas were on average 0.33 eV too low (21%), and its energies to free an H atom 0.48 eV too high (18%). Some of the measured barriers count from H₂ dissolved in the oxide, which could move that first error by 0.1 eV (6%) either way. Those are all in Si, SiGe, SiC or SiO₂, and no other material's, passivant's or step's energy was checked. On SiO₂ on strained Si₀.₅Ge₀.₅(001): The disorder of so small a cell leaves a built-in field of about 0.5 V/nm in the film, in HSE06, which shifts its levels with depth."], "members": [{"member": "HCl", "note": "In HSE06 and r²SCAN the H that is given off ends bonded to Si4, and not as a free atom. In r²SCAN the path passes a well of at least 0.22 eV, so it is more than one step, and only one of its tops was climbed."}, {"member": "HF", "note": "In HSE06 the step between the relaxed ends differs from its name, as Si7–Ge15 also breaks. In HSE06 and r²SCAN the H that is given off ends bonded to Si7, and not as a free atom. The two paths differ in whether Si7–Ge15 changes, so some of the functionals' spread may come from that.", "HSE06": 1.42, "HISS": 1.51, "LC-ωPBE": 1.41, "r²SCAN": 1.1, "r²SCAN+rVV10": 0.95, "RPBE": 1.49}, {"member": "H₂", "note": "In HSE06 and r²SCAN the H that is given off ends bonded to Si8, and not as a free atom.", "HSE06": 1.36, "HISS": 1.41, "LC-ωPBE": 1.43, "r²SCAN+rVV10": 1.2, "RPBE": 1.59}, {"member": "H₂O", "note": "In HSE06 the step between the relaxed ends differs from its name, as Si7–Ge15 also breaks. In HSE06 and r²SCAN the H that is given off ends bonded to Si7, and not as a free atom. In HSE06 the program warned that an end may lie above its minimum, which would make the barrier from it too low. The two paths differ in whether Si7–Ge15 changes, so some of the functionals' spread may come from that.", "HSE06": 1.42, "HISS": 1.5, "LC-ωPBE": 1.45, "r²SCAN": 1.12, "r²SCAN+rVV10": 0.91, "RPBE": 1.74}, {"member": "NH₃", "note": "In HSE06 and r²SCAN the step between the relaxed ends differs from its name, as Si7–N209 is bonded at both ends. In HSE06 and r²SCAN the H that is given off ends bonded to Si4, and not as a free atom.", "HSE06": 1.54, "HISS": 1.67, "LC-ωPBE": 1.72, "r²SCAN": 1.25, "r²SCAN+rVV10": 0.99, "RPBE": 1.86}]}, {"quantity": "the reaction energy between the separated reactants and products, in eV", "methods_and_checks": ["Plane-wave PAW DFT, with waves that fade out about a cutoff of 510 eV and end at 561, the one k-point (¼, ¼, ¼) and 0.01 eV of Gaussian smearing. A learned potential proposed each route, and r²SCAN and HSE06 each relaxed its ends and its elastic band, unless a member's note says otherwise. The other hybrids are single points on HSE06's path, and the other functionals on r²SCAN's. Each member has its own lowest route, so the partner atoms can differ, as well as what the series changes. A route has a start and an end. Each is this route's own local minimum, with the reactants or the products side by side, and their lowest form can lie well under it. A site alone was relaxed once from the clean stack's structure, with no search for lower forms. Against 10 measured activation energies of H₂'s reaction with dangling bonds and of the H's loss, with zero-point terms, HSE06 was 0.35 eV off on average (16% of their size). That missed our marks, but beat predicting no change between like cases. The others' mean misses were: HISS 0.36 eV (17%), r²SCAN 0.39 eV (18%). At the Si and Ge of a channel, its barriers counted from H₂ in the gas were on average 0.33 eV too low (21%), and its energies to free an H atom 0.48 eV too high (18%). Some of the measured barriers count from H₂ dissolved in the oxide, which could move that first error by 0.1 eV (6%) either way. Those are all in Si, SiGe, SiC or SiO₂, and no other material's, passivant's or step's energy was checked. On SiO₂ on strained Si₀.₅Ge₀.₅(001): The disorder of so small a cell leaves a built-in field of about 0.5 V/nm in the film, in HSE06, which shifts its levels with depth."], "members": [{"member": "HCl", "note": "In HSE06 and r²SCAN the H that is given off ends bonded to Si4, and not as a free atom. In r²SCAN the path passes a well of at least 0.22 eV, so it is more than one step, and only one of its tops was climbed.", "HSE06": 1.26, "HISS": 1.13, "LC-ωPBE": 1.1, "r²SCAN": 1.15, "r²SCAN+rVV10": 0.92, "RPBE": 1.8}, {"member": "HF", "note": "In HSE06 the step between the relaxed ends differs from its name, as Si7–Ge15 also breaks. In HSE06 and r²SCAN the H that is given off ends bonded to Si7, and not as a free atom. The two paths differ in whether Si7–Ge15 changes, so some of the functionals' spread may come from that.", "HISS": 0.32, "LC-ωPBE": 0.26, "r²SCAN": 0.33, "r²SCAN+rVV10": 0.25, "RPBE": 0.73}, {"member": "H₂", "note": "In HSE06 and r²SCAN the H that is given off ends bonded to Si8, and not as a free atom.", "HSE06": 1.16, "HISS": 1.08, "LC-ωPBE": 1.01, "r²SCAN": 1.27, "r²SCAN+rVV10": 1.24, "RPBE": 1.4}]}]}